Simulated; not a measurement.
{"formula": "BaSrS2", "space_group": "P6_3/mmc", "property": "refractive index and optical absorption", "method": {"name": "r²SCAN+rVV10 by independent particles, moved to HSE06's gap, without excitons, local fields, phonons or spin–orbit coupling", "program": "dft", "known_error": "In our tests on 54 crystals with direct gaps over 1.2 eV, it missed the refractive index measured below the gap by 3% on average, while Abbe numbers were about a quarter too high, and absorption near the edge was often only half the measured."}, "notes": ["The onsets share the error of HSE06's gap. In our tests on 150 semiconductors to which it gave 1 to 4 eV, HSE06 missed the measured gap by 0.3 eV on average, and was up to about 1 eV too narrow in ionic ones.", "The remaining notes are on the crystal's structure and ground state.", "The gap in r²SCAN+rVV10 is typically 20 to 30% too narrow, by our tests."], "caution": "The crystal's structure or ground state is in some doubt; see the notes after the results.", "structure": {"cell": {"a": 4.317, "c": 14.661}, "sites": [["Ba", "2c", "1/3", "2/3", 0.25], ["Sr", "2a", 0, 0, 0], ["S", "4f", "1/3", "2/3", 0.6169]], "relaxed_in": "r²SCAN+rVV10", "starting_structure": "a calculated one from the Alexandria database"}, "values": {"refractive_index_at_long_wavelengths": 2.11, "electronic_permittivity": 4.44, "refractive_index_at_589_nm": 2.2, "refractive_index_at_589_nm_by_polarisation": {"across c": 2.18, "along c": 2.23}, "birefringence_at_long_wavelengths": 0.038, "birefringence_at_589_nm": 0.055, "abbe_number": 17, "onset_of_direct_absorption_at_1_per_μm_eV": 3.56, "onset_above_band_gap_eV": 0.46, "onset_of_direct_absorption_at_10_per_μm_eV": 3.79, "direct_absorption_at_589_nm_per_μm": 0, "efficiency_of_an_ideal_solar_cell_0.5_μm_thick_by_direct_absorption_percent": 0.9}, "ground_state": {"method": "r²SCAN+rVV10", "program": "dft", "energy_above_hull_meV_per_atom": 36, "magnetic_order": "none"}, "notes_on_the_results": {"notes": ["Every transition is moved up by 0.66 eV, which makes the least direct gap 3.56 eV, as in HSE06. The band gap in HSE06 is 3.10 eV, and without phonons nothing is absorbed between the two.", "The transition across r²SCAN+rVV10's least direct gap, at M, is allowed: its Kane energy 2|p|²/m is 1.13 eV, as a mean over polarisations (0.00 across c and 3.4 along c).", "Some polarisation reaches 1 per μm at 3.56 eV, and at 3.67 eV all of them do, a spread of 0.11 eV. By axis, it is first reached at 3.67 eV across c and 3.56 eV along c.", "Up to 11 eV, the mean ε₂, smoothed by 0.1 eV, has peaks of 2.8 at 4.5 eV and 7.6 at 7.4 eV.", "Sunlight (AM1.5G) offers 1.3 mA/cm² above the band gap of 3.10 eV, of which a film 500 nm thick on a mirror, with no reflection at its front, absorbs 0.3 by direct transitions. With only the radiative loss of a perfect absorber with that gap, a film's efficiency would be 0.9%. With so indirect a gap a real film also absorbs with a phonon's help, as silicon does, and could be far more efficient.", "The remaining notes are on the crystal's structure and ground state.", "Another structure of this formula, one from Alexandria in space group R-3m, lies 23 meV per atom below the crystal."]}, "run_times": {"this_property": ["HSE06 single point with band energies (8 atoms, 54 k-points, bands at 2 k-points): 14 s on 16 vCPUs (AMD EPYC).", "r²SCAN+rVV10 single point with independent-particle optics (8 atoms, 98 k-points, 95 bands, k·p interpolation between the k-points): 36 s on 4 vCPUs (AMD EPYC).", "r²SCAN+rVV10 single point with independent-particle optics (8 atoms, 98 k-points, 1 k-point for the optics, 38 empty bands): 17 s on 4 vCPUs (AMD EPYC).", "Together these used 7.3 vCPU-minutes."]}}